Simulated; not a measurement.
{"formula": "K5(CN2)3", "space_group": "Im-3m", "property": "magnetic moments under pressure", "method": {"name": "r²SCAN, from cells of slightly less and more volume with the shape and atoms relaxed, at 0 K", "program": "dft", "known_error": "In our tests of r²SCAN on three strongly magnetic metals, the net moment's fall with pressure was within 12% of the measured one in two of them, but three times too small in YFe₂, and in 29 crystals whose d ln m/d ln V was 1 or more, another meta-GGA found no magnetic order in half, and typically differed by a factor of two in the rest."}, "notes": ["The remaining notes are on the crystal's structure and ground state.", "Without a U, r²SCAN can turn an insulating salt or complex with moments into a metal."], "caution": "Some of these results are doubtful; see the notes after them.", "values": {"log_moment_slope_with_log_volume": 0.07, "hydrostatic_bulk_modulus_GPa": 34.5}, "structure": {"cell": {"a": 7.958}, "sites": [["K", "2a", 0, 0, 0], ["K", "8c", 0.25, 0.25, 0.25], ["C", "6b", 0, 0.5, 0.5], ["N", "12e", 0.3451, 0, 0]], "relaxed_in": "r²SCAN", "starting_structure": "a calculated one from the Materials Project"}, "ground_state": {"method": "r²SCAN", "program": "dft", "energy_above_hull_meV_per_atom": 67, "magnetic_order": "ferromagnetic", "kind_of_order_is_decided_in_this_method": false}, "notes_on_the_results": {"notes": ["With 2% less and more volume (steps of 0.02 in ln V), and the shape and atoms relaxed, in the same magnetic order, the pressure changes by +0.73 and −0.66 GPa, which is a bulk modulus of 34.5 GPa.", "The integral of the spin density's size, which is 0.09 μB per atom, changes by −0.14% when squeezed and by +0.14% when stretched, so d ln m/d ln V is 0.07. The net moment doesn't change.", "Its elastic constants didn't settle whether the structure is mechanically stable, and these results are for it with its symmetry kept.", "The remaining notes are on the crystal's structure and ground state.", "The magnetic order is undecided, since no order with opposed spins was tried. DFT often gives a metal weak moments that the real one lacks, so this one's may not be real."]}, "run_times": {"this_property": ["r²SCAN relaxation in a fixed cell, 3 runs (14 atoms, 7×7×7 k-mesh, spin-polarised): from 9 s (1 step) to 17 s (4 steps) on 16 vCPUs (AMD EPYC), summing to 39 s."]}}